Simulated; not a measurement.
{"formula": "ErPtSb", "space_group": "F-43m", "property": "Seebeck coefficient against doping and temperature", "of": {"carriers": "holes"}, "method": {"name": "Boltzmann equation at a constant relaxation time, on HSE06's bands without spin–orbit coupling, as our own script fitted them to its levels and r²SCAN's", "program": "Our DFT code and BoltzTraP2 26.3.1", "known_error": "In our tests on five undoped semimetals at 300 K, it had the wrong sign in two, and missed the measured coefficients by 8 to 79 μV/K, while it gave another, Fe₂VAl, a false gap of about 1 eV. In later tests with our DFT code on ScAs and WSi₂, whose bands overlap by over 1 eV, it had the right signs, and missed their small coefficients by up to 7 μV/K. In our tests on 16 doped crystals with gaps under 1 eV in r²SCAN, it missed 66 measured coefficients by 20 μV/K in the median, and nine in ten by under 70. Those tests were with spin–orbit coupling."}, "notes": ["BoltzTraP2 interpolated the bands from 146 k-points that symmetry leaves distinct, and misses further points near the edges by about 3 meV.", "In an intermetallic compound of a transition metal, HSE06 can make the gap far too wide.", "Each mass is that of one parabolic band with as many holes and the same conductivity or Seebeck coefficient. Those are of the holes alone, and count the undoped crystal's own among them.", "While one sign of carrier conducts, the coefficient depends on how the relaxation time changes with energy, and not on its length. The second set of values has scattering in proportion to the density of states, which in doped crystals missed measurements by more, nearly always falling short, and sometimes had the wrong sign.", "The highest power factor is sought among the dopings of 10¹⁷ to 10²¹ per cm³ that give the coefficient the carriers' own sign, and leave the Fermi level within 0.5 eV of the gap.", "Doping only moves the Fermi level in the static crystal's bands, which is crude at 10²¹ per cm³. Phonon drag and polarons are left out, and whether the crystal can be so doped or so heated isn't calculated.", "The remaining notes are on the crystal's structure and ground state.", "Er is calculated as trivalent, with its 4f electrons held in the core, so their moment and levels are left out. Its PAW file is pslibrary's, regenerated with an added f projector that was set by agreement with VASP.", "The ground state's band edges weren't searched for again with spin–orbit coupling, so its gap with that may be too wide. The ground state's two gaps alone don't show whether spin–orbit coupling has inverted the bands.", "With spin–orbit coupling a gap in r²SCAN is usually too narrow, unless the bands are inverted, so it needn't be nearer the real one than the gap without.", "The ground state's values with spin–orbit coupling are our DFT code's without it, plus the changes that VASP finds in r²SCAN, since our DFT code can't add it with our PAW files that hold 4f electrons in the core."], "caution": "Some of these results are doubtful; see the notes after them.", "values": {"net_doping_per_cm3": [1e+18, 1e+19, 1e+20, 1e+21], "seebeck_coefficient_microvolt_per_K": {"300 K": [439, 246, 87, 23], "600 K": [529, 333, 152, 46], "900 K": [374, 383, 199, 68]}, "seebeck_coefficient_with_scattering_by_density_of_states_microvolt_per_K": {"300 K": [390, 200, 56, 8], "600 K": [470, 283, 108, 16], "900 K": [95, 319, 147, 26]}, "conductivity_over_relaxation_time_1e18_per_ohm_m_s": {"300 K": [0.13, 1.3, 12, 84], "600 K": [0.12, 1.2, 11, 83], "900 K": [0.18, 1.1, 11, 81]}, "undoped_seebeck_coefficient_microvolt_per_K": {"600 K": 136, "900 K": 148}, "undoped_seebeck_coefficient_with_scattering_by_density_of_states_microvolt_per_K": {"600 K": -445, "900 K": -143}, "undoped_conductivity_over_relaxation_time_1e18_per_ohm_m_s": {"600 K": 0.0059, "900 K": 0.13}, "undoped_carriers_of_each_sign_per_cm3": {"600 K": 2.9e+16, "900 K": 7.8e+17}, "fermi_level_below_the_valence_band_top_eV": {"300 K": [-0.07, 0.0, 0.11, 0.45], "600 K": [-0.19, -0.07, 0.09, 0.44], "900 K": [-0.31, -0.16, 0.05, 0.43]}, "conductivity_mass_in_electron_masses": {"300 K": [0.22, 0.22, 0.24, 0.34], "600 K": [0.24, 0.24, 0.25, 0.34], "900 K": [0.26, 0.26, 0.27, 0.35]}, "seebeck_mass_in_electron_masses": {"300 K": [0.66, 0.66, 0.66, 0.77], "600 K": [0.66, 0.66, 0.67, 0.77], "900 K": [0.68, 0.68, 0.69, 0.77]}, "highest_power_factor_over_relaxation_time_1e10_W_per_m_K2_s": {"300 K": 9.9, "600 K": 26, "900 K": 46}, "doping_at_that_power_factor_per_cm3": {"300 K": 4e+19, "600 K": 1e+20, "900 K": 2e+20}, "seebeck_coefficient_at_that_power_factor_microvolt_per_K": {"300 K": 139, "600 K": 139, "900 K": 140}, "gap_of_these_bands_eV": 0.67}, "structure": {"cell": {"a": 6.53}, "sites": [["Er", "4a", 0, 0, 0], ["Pt", "4c", 0.25, 0.25, 0.25], ["Sb", "4b", 0.5, 0.5, 0.5]], "relaxed_in": "r²SCAN", "starting_structure": "a calculated one from the Materials Project"}, "ground_state": {"method": "r²SCAN", "program": "our DFT code", "energy_above_hull_meV_per_atom": 0, "magnetic_order_without_4f_moments": "none"}, "notes_on_the_results": {"notes": ["The bands are r²SCAN's, corrected by a fit to HSE06's own levels at 58 k-points. Near the edges the fit misses a point that is left out of it by about 2 meV, on average.", "The bands have a gap of 0.67 eV, against a gap of 0.34 eV in r²SCAN. The 4f electrons of Er are held in the core. That leaves out their moments, which would scatter the carriers, and their levels, which may lie in the gap and trap them.", "Within 0.3 eV of their top, the valence bands have maxima at Γ (one valley, shared by 3 bands).", "These bands leave out spin–orbit coupling, which our DFT code can't give with the PAW files that we made to hold 4f in the core. It would change the coefficient wherever it splits or moves a band's edge, and may well split the holes', which several bands share. In VASP's r²SCAN, the bands have a gap of 0.11 eV with it, and a gap of 0.32 eV without.", "The undoped crystal's own electrons and holes change the coefficient by 10 μV/K or more up to 10¹⁸ per cm³ at 900 K, and the second set's often at heavier doping and lower temperature too. Those values hang on the gap, and on giving electrons and holes the same relaxation time.", "The undoped values hang on the gap, and the coefficient above all on the assumption that electrons and holes have the same relaxation time. At 600 and 900 K the two sets disagree even in its sign, so the bands alone don't settle it. At 600 K they hold only for a perfect crystal, since a real one's defects can outnumber so few carriers. At 300 K the gap is too wide for the sums to give them.", "The remaining notes are on the crystal's structure and ground state.", "Without spin–orbit coupling, a narrow gap in r²SCAN of a compound of Sb, Te, Hg or Tl can be too wide as well as too narrow."]}, "run_times": {"this_property": ["Our DFT code, r²SCAN single point with band energies, 7 runs (3 atoms, 7×7×7 k-mesh): from 5 s (bands at 29 k-points) to 6 s (bands at 13 k-points) on 4 vCPUs (AMD EPYC), summing to 37 s.", "Gaussian-process model of a hybrid's correction to the bands, 3 runs: 1 s each on 4 vCPUs (AMD EPYC), summing to 3 s.", "Our DFT code, HSE06 single point with band energies, 2 runs (3 atoms, 5×5×5 k-mesh, light settings): 59 s (bands at 20 k-points) and 92 s (bands at 28 k-points) on 16 vCPUs (AMD EPYC).", "BoltzTraP2, band interpolation and Boltzmann transport (3 atoms, 4 bands, 146 irreducible k-points): 10 s on 4 vCPUs (AMD EPYC).", "BoltzTraP2, band interpolation and search for valleys (3 atoms, 4 bands, 146 irreducible k-points): 12 s on 4 vCPUs (AMD EPYC).", "Together these used 44 vCPU-minutes."]}}